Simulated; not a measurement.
{"formula": "La4BiPSe2", "space_group": "P2/m", "property": "plasma frequency and Fermi velocity", "method": {"name": "r²SCAN+rVV10", "program": "The DFT code and BoltzTraP2 26.3.1", "known_error": "In our tests on 28 metals, its plasma frequencies missed the measured ones by 13% in the median and were mostly too high, most of all in the magnets Fe and FeSn, at 1.7 and 2.6 times the measured."}, "notes": ["BoltzTraP2 interpolated the bands from 4862 irreducible k-points. The sums over the Fermi surface are at 300 K, without spin–orbit coupling. The plasma frequency is Drude's, unscreened. All electrons are taken to have one mean free path λ, which isn't calculated. Correlations that make electrons heavier are left out."], "structure": {"cell": {"a": 7.569, "b": 4.389, "c": 7.672, "beta": 109.41}, "sites": [["La", "2m", 0.2432, 0, 0.7329], ["La", "2n", 0.2546, 0.5, 0.2677], ["Bi", "1a", 0, 0, 0], ["P", "1f", 0, 0.5, 0.5], ["Se", "1e", 0.5, 0.5, 0], ["Se", "1g", 0.5, 0, 0.5]], "relaxed_in": "r²SCAN+rVV10", "starting_structure": "a calculated one from the Alexandria database"}, "values": {"plasma_frequency_eV": 3.4, "rms_fermi_velocity_1e5_m_per_s": 5.48, "resistivity_times_mean_free_path_1e-16_ohm_m2": 24.3, "lowest_plasma_frequency_eV": 3.14, "highest_plasma_frequency_eV": 3.66, "resistivity_times_mean_free_path_along_best_axis_1e-16_ohm_m2": 21.6, "resistivity_times_mean_free_path_along_worst_axis_1e-16_ohm_m2": 27.5}, "ground_state": {"method": "r²SCAN+rVV10", "program": "dft", "energy_above_hull_meV_per_atom": 53, "magnetic_order": "none"}, "notes_on_the_results": {"notes": ["The plasma frequency is 3.66 eV at 5° from a, 3.39 along b and 3.14 at 5° from the normal to the ab plane, with a root mean square of 3.40. On their own k-mesh, these sums have 0.44 states per eV and atom at the Fermi level.", "The resistivity times λ is 21.6 × 10⁻¹⁶ Ω m² at 6° from a, 24.6 along b and 27.5 at 6° from the normal to the ab plane, with a harmonic mean of 24.3."]}, "run_times": {"this_property": ["r²SCAN+rVV10 single point with band energies, 11 runs (8 atoms, 200 k-points): from 7 s (bands at 100 k-points) to 50 s (bands at 1,620 k-points) on 16 vCPUs, summing to 4.2 min.", "BoltzTraP2, band interpolation and Boltzmann transport, 4 runs (8 atoms, 4 bands): from 3 s (241 irreducible k-points) to 12 s (1,744 irreducible k-points) on 4 vCPUs, summing to 23 s.", "BoltzTraP2, band interpolation and Boltzmann transport (8 atoms, 4 bands, 4,862 irreducible k-points): 62 s on 32 vCPUs (AMD EPYC).", "Together these used 1.7 vCPU-hours."]}}